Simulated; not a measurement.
{"formula": "SrAcAlS4", "space_group": "P2_1/m", "property": "orbital make-up of the electronic states", "method": {"name": "r²SCAN+rVV10, with Löwdin's projections of the states", "program": "our DFT code", "known_error": "In our tests on 61 crystals, our DFT code and VASP agreed within 0.05 eV on a centre and 1 point on a share nine times in ten, but another choice of orbitals often changes a share by 10 to 60% of itself, and typically moves a centre by 0.1 eV, or by 0.3 for an early metal's d and 0.7 for a metal's p."}, "notes": ["Our DFT code projects the states on free atoms' orbitals, made orthogonal by Löwdin's method, and our own script averages over energy, so counts and shares are approximate.", "A shell's centre is the mean energy of the middle 80% of its filled states, over all its element's atoms, and its marks are the means around their 10% and 90% points. Its count includes its share of the bonds, so a formally empty shell has one too.", "Energies are from the valence-band top, and states are counted down to −12 eV, or −17 for Al 3p, Ac 6d and S 3p. A shell may have gaps between its marks, so its centre is a mean and needn't be a level. Weight in a distant band can pull a mark far out, and the centre too.", "The shares of the highest filled and the lowest empty state are means over any states that are degenerate with them. Those within 0.3 eV can differ, since a flatter band nearby can outweigh that state.", "The rest of the states lies in shells that aren't named, such as most elements' outer s, or in no orbital, as between the atoms. Most metals' empty p shells aren't projected on, so their neighbours' counts and shares take in part of that weight.", "The empty d shell of Sr is projected on for the shares, and not for the counts.", "The d shells of Sr and Ac are wide enough to take in part of the neighbours' states, so their weight in the filled states can be too high.", "The f shell of Ac is empty in the free atom, so its count is mixed in from other states, and its weight in the filled states depends much on the projection.", "The values leave out spin–orbit coupling.", "The remaining notes are on the crystal's structure and ground state.", "The gap in r²SCAN+rVV10 is typically 20 to 30% too narrow, by our tests."], "structure": {"cell": {"a": 6.717, "b": 6.659, "c": 8.267, "beta": 107.85}, "sites": [["Sr", "2e", 0.23, 0.25, 0.4316], ["Al", "2e", 0.7257, 0.25, 0.7961], ["Ac", "2e", 0.2783, 0.25, 0.9468], ["S", "2e", 0.9023, 0.25, 0.0762], ["S", "2e", 0.9259, 0.25, 0.6268], ["S", "4f", 0.4993, 0.005, 0.2578]], "relaxed_in": "r²SCAN+rVV10", "starting_structure": "a calculated one from the Alexandria database"}, "values": {"filled_shells": {"Al 3p": {"electrons_per_atom": 1.7, "centre_eV": null, "lower_mark_eV": null, "upper_mark_eV": -2.2}, "Ac 6d": {"electrons_per_atom": 1.8, "centre_eV": null, "lower_mark_eV": null, "upper_mark_eV": -1.2}, "Ac 5f": {"electrons_per_atom": 0.5, "centre_eV": -2.98, "lower_mark_eV": -11.1, "upper_mark_eV": -0.8}, "S 3p": {"electrons_per_atom": 4.9, "centre_eV": -1.98, "lower_mark_eV": -3.9, "upper_mark_eV": -0.8}}, "shares_within_0.3_eV_of_the_valence_band_top_percent": {"S 3p": 93, "Ac 5f": 2, "Sr 4d": 1, "Ac 6d": 1, "the rest": 3}, "shares_within_0.3_eV_of_the_conduction_band_bottom_percent": {"Ac 6d": 51, "Sr 4d": 28, "S 3p": 7, "Al 3p": 3, "Ac 5f": 2, "the rest": 8}, "shares_of_the_highest_filled_state_percent": {"S 3p": 95, "Sr 4d": 1, "Ac 6d": 1, "the rest": 2}, "shares_of_the_lowest_empty_state_percent": {"Ac 6d": 52, "Sr 4d": 30, "S 3p": 6, "Al 3p": 2, "Ac 5f": 1, "the rest": 8}}, "ground_state": {"method": "r²SCAN+rVV10", "program": "our DFT code", "energy_above_hull_meV_per_atom": 30, "magnetic_order": "none"}, "notes_on_the_results": {"notes": ["Part of Al 3p lies far down, among the s bands, which pull its lower mark down to −12.9 eV, and can pull its centre too, which comes out at −6.51 eV, so neither is given as a value.", "Part of Ac 6d lies far down, among the s bands, which pull its lower mark down to −11.9 eV, and can pull its centre too, which comes out at −3.90 eV, so neither is given as a value."]}, "run_times": {"this_property": ["Our DFT code, r²SCAN+rVV10 single point with density of states, 2 runs (14 atoms, 4×4×4 k-mesh, 567-point k-mesh for the density of states): 58 to 89 s each on 16 vCPUs (Intel Xeon).", "Of these, the runs added for the analysis of the shells (methods run: r²SCAN+rVV10) used 15 vCPU-minutes.", "Of these, the runs added for the analysis of the band edges (methods run: r²SCAN+rVV10) used 24 vCPU-minutes.", "A calculation may also rest on runs that weren't added for it."]}}